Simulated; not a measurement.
{"material": "amorphous SiO₂/largely crystalline HfO₂ with an oxide layer of 50% Ge and 50% Y", "family": "dipole layers between amorphous silica and largely crystalline hafnia", "design": {"dopant": "Y", "codopant": "Ge", "share": 50}, "added_cations_1e14_per_cm2": {"Ge": 3.63, "Y": 3.63}, "method": "Learned potentials made this structure. NEP89 quenched the two films, and PET-MAD relaxed them, and then, with every mass set to 25 u, melted the middle of the stack at 5000 K, held it at 3200 K for 4.5 ps, cooled it to 1400 K in 9 ps and then to 100 K, and relaxed it. r²SCAN at 500 eV (PAW, Γ point, dipole correction) then relaxed it for up to 12 steps, towards 0.12 eV/Å. Atoms tagged 0 stayed where the potentials put them, and those tagged 2 moved as one body. The undoped stacks' and crystalline oxides' values were calculated beforehand in the DFT code, with the same PAW files. A threshold shift is the vacuum step of a blank, which is the same stack with a layer of HfO₂, less this stack's.", "check_against_measurements": "This method missed its check: for six elements, differences between mean shifts were 0.32 V off, where 0.25 was allowed and predicting no change gives 0.44. That supports a large change's direction, and not its size. The other quantities are unchecked. No measured shift was compared for Ge. Measured with Y alone, in other stacks: −0.14 V for 0.1 nm of its oxide, and −0.22 V for 0.7 nm (Zheng et al., IEEE Transactions on Electron Devices, 2022).", "limits": "There is no silicon channel, gate metal or fixed charge, and the layer was put at the interface by hand. The potentials have no explicit long-range electrostatics. PET-MAD's energies favour large dipoles more than r²SCAN's do, so it probably exaggerates differences between layers. The slab's free faces can set its gap. The melt's height is fixed by an assumed volume for each oxide, which the added thickness mostly repeats.", "note": "This is one small glass. Its step scatters from glass to glass by 0.6 to 1.2 V, depending on the layer, so only the mean of many is a prediction. A state's shares are as the DFT code divides it among the atoms, and another division would give other shares.", "zero_of_the_shifts": "The blank only adds HfO₂ to HfO₂, which should shift nothing, yet its vacuum step lies 0.26 ± 0.05 V from that of the stack with no layer, for an unknown cause. So the zero of these shifts is unsure by about that much, and those from the blank were mostly more negative than the measured ones. This layer's mean shift is negative from the blank and positive from the stack with no layer, so the calculation doesn't show which way it moves a threshold.", "threshold_shift_of_all_cells_V": {"mean": -0.162, "standard_error": 0.073, "cells": 127, "mean_from_the_stack_with_no_layer": 0.098}, "r2SCAN": {"vacuum_step_hafnia_less_silica_eV": -2.505, "slab_gap_eV": 3.387, "highest_filled_state_shares": {"O": 0.94, "Si": 0.02, "Hf": 0.0, "Y": 0.04, "Ge": 0.0}, "lowest_empty_state_shares": {"O": 0.44, "Si": 0.0, "Hf": 0.5, "Y": 0.05, "Ge": 0.01}, "threshold_shift_V": 1.043, "largest_force_left_eV_per_angstrom": 0.057, "dopants": {"Ge": {"effective_coordination_number": 3.72, "oxygen_bond_angstrom": 1.755, "share_of_its_oxygens_on_Si": 0.14, "share_of_its_oxygens_on_Hf": 0.57}, "Y": {"effective_coordination_number": 5.82, "oxygen_bond_angstrom": 2.275, "share_of_its_oxygens_on_Si": 0.17, "share_of_its_oxygens_on_Hf": 0.7}}, "Si_O_Si_bridges": 45, "oxygens_on_one_Si": 6, "O_O_bonds": 0}, "structure_from_the_learned_potentials": {"cell_angstrom": [10.5, 10.5, 29.0], "elements": "O Si O O O O O O O O O O O Si Si Si O O Si Si O O O O Si Si O Si Si O Si O Si O O O O Si O Si Si O O O Si O O O O O Si O O O O O O O Si O Si O Si O O Si Si Si Si O O O Hf O O Hf Hf O O O O O O O O O O O O Hf O O O Hf O Hf O O O O O O Hf O Hf O O Hf Hf Hf O O Hf O O O Hf Hf O O O O Hf O Hf Hf O Hf O Hf O Hf O O Hf Hf O O O Hf O O O Hf O O O O O O Y Y Ge Y Ge Ge O O O O Ge O O Y O O", "tags": "0110011100010000110011011111000110010011100000101001011000011110001100111112112222211121222111121121222111221121222211221121212211222112221112121111111111111111111111", "positions_angstrom": [[9.02, 7.674, 5.937], [10.304, 6.454, 13.409], [3.419, 5.251, 9.975], [6.569, 7.898, 8.546], [5.704, 0.952, 7.588], [4.186, 0.102, 14.612], [7.971, 9.781, 12.32], [2.567, 1.828, 9.468], [7.184, 9.766, 5.999], [5.627, 4.313, 5.37], [6.888, 3.154, 7.255], [1.488, 3.72, 11.172], [9.786, 10.264, 5.896], [10.114, 6.482, 6.275], [3.222, 9.884, 6.217], [6.782, 3.162, 5.627], [1.019, 1.891, 16.101], [3.924, 8.053, 14.402], [4.653, 4.762, 6.636], [9.652, 3.538, 5.911], [5.829, 6.213, 10.323], [0.08, 9.574, 11.823], [3.261, 10.345, 7.769], [5.746, 2.658, 9.647], [4.357, 6.223, 10.934], [2.368, 6.532, 9.741], [1.936, 9.852, 10.038], [1.574, 10.132, 11.618], [9.175, 4.836, 8.533], [6.327, 1.685, 5.136], [5.993, 0.391, 6.064], [6.754, 9.915, 10.072], [9.165, 8.791, 11.823], [0.166, 2.249, 5.77], [3.303, 5.57, 6.212], [3.369, 7.503, 10.651], [5.41, 5.811, 7.602], [2.508, 6.942, 6.629], [6.157, 1.224, 11.837], [5.463, 2.534, 11.235], [7.697, 8.857, 9.247], [2.224, 7.022, 8.221], [3.272, 8.268, 6.136], [9.987, 6.098, 7.867], [8.67, 9.215, 6.427], [1.891, 0.118, 5.595], [6.75, 5.097, 14.588], [4.352, 3.371, 7.473], [7.675, 0.505, 14.706], [10.084, 5.055, 5.464], [0.534, 0.724, 6.299], [9.752, 4.316, 9.934], [1.067, 7.062, 5.917], [1.576, 1.248, 11.817], [6.21, 3.768, 11.994], [8.748, 9.251, 8.049], [8.274, 3.358, 5.055], [9.363, 3.619, 7.494], [5.638, 2.512, 8.061], [3.879, 2.622, 11.564], [6.526, 10.16, 11.69], [2.686, 9.582, 12.626], [0.312, 4.824, 11.044], [4.597, 10.316, 5.496], [0.81, 0.624, 7.928], [6.348, 6.304, 8.802], [2.367, 2.392, 10.993], [4.04, 9.364, 13.508], [2.168, 0.381, 8.818], [7.698, 5.417, 8.797], [5.322, 9.369, 12.449], [0.957, 6.193, 10.406], [5.433, 4.571, 16.244], [6.804, 2.827, 16.281], [7.254, 8.822, 16.465], [2.01, 0.743, 23.512], [0.565, 0.298, 17.122], [9.371, 6.222, 18.034], [3.759, 7.142, 23.944], [3.759, 9.949, 23.884], [7.258, 9.951, 23.892], [7.261, 1.892, 23.943], [3.76, 4.7, 23.89], [7.249, 3.511, 20.221], [5.426, 1.211, 18.036], [5.464, 3.756, 18.336], [9.0, 4.746, 21.936], [1.694, 4.704, 15.639], [9.008, 7.468, 22.128], [9.009, 0.746, 23.515], [5.508, 9.994, 21.931], [0.266, 0.601, 19.108], [7.561, 0.876, 19.549], [3.669, 7.473, 17.976], [0.21, 3.552, 20.307], [2.01, 5.994, 23.517], [1.694, 8.877, 17.989], [6.847, 5.679, 17.078], [8.998, 9.995, 21.93], [7.312, 8.85, 20.179], [7.257, 4.702, 23.898], [5.508, 4.746, 21.935], [5.511, 0.745, 23.516], [10.081, 5.121, 12.436], [7.263, 2.445, 18.358], [3.607, 8.787, 20.125], [3.759, 1.89, 23.942], [0.26, 3.331, 22.416], [1.757, 4.747, 19.867], [2.12, 10.114, 19.76], [2.007, 4.742, 21.934], [3.789, 2.666, 16.532], [3.761, 8.58, 22.413], [2.01, 2.216, 22.125], [5.51, 7.467, 22.131], [2.007, 9.991, 21.929], [4.286, 0.374, 16.528], [9.074, 4.826, 19.729], [0.257, 9.95, 23.882], [0.26, 7.142, 23.942], [9.191, 3.193, 14.864], [4.67, 9.204, 17.561], [0.26, 8.579, 22.412], [0.37, 8.824, 20.336], [7.26, 3.336, 22.419], [9.039, 10.09, 19.842], [7.261, 7.144, 23.945], [3.76, 3.331, 22.416], [0.184, 6.075, 20.201], [0.302, 7.484, 18.739], [0.261, 1.891, 23.941], [9.008, 5.996, 23.52], [5.512, 2.218, 22.13], [7.469, 6.041, 19.979], [5.757, 5.061, 19.908], [5.51, 5.995, 23.52], [9.01, 2.219, 22.128], [0.258, 4.7, 23.887], [3.61, 1.02, 20.082], [3.805, 2.467, 18.71], [3.728, 3.909, 20.24], [2.009, 7.465, 22.127], [8.73, 1.029, 16.977], [7.259, 8.585, 22.416], [8.703, 8.229, 10.356], [2.662, 0.637, 17.735], [4.38, 4.266, 14.452], [8.819, 3.636, 18.094], [9.263, 7.559, 12.814], [4.088, 6.112, 16.578], [5.5, 10.124, 19.694], [7.411, 7.47, 18.191], [8.171, 2.01, 15.44], [8.743, 4.995, 16.038], [8.418, 9.901, 15.909], [5.637, 4.727, 13.307], [9.297, 8.868, 18.298], [5.1, 6.751, 19.095], [2.107, 6.353, 18.641], [2.065, 3.473, 18.244], [2.05, 3.26, 16.399], [4.53, 5.924, 12.52], [9.846, 6.29, 14.927], [2.956, 6.144, 14.419], [1.353, 6.809, 13.28], [10.139, 9.678, 15.747]]}, "structure_after_r2SCAN": {"cell_angstrom": [10.5, 10.5, 29.0], "elements": "O Si O O O O O O O O O O O Si Si Si O O Si Si O O O O Si Si O Si Si O Si O Si O O O O Si O Si Si O O O Si O O O O O Si O O O O O O O Si O Si O Si O O Si Si Si Si O O O Hf O O Hf Hf O O O O O O O O O O O O Hf O O O Hf O Hf O O O O O O Hf O Hf O O Hf Hf Hf O O Hf O O O Hf Hf O O O O Hf O Hf Hf O Hf O Hf O Hf O O Hf Hf O O O Hf O O O Hf O O O O O O Y Y Ge Y Ge Ge O O O O Ge O O Y O O", "tags": "0110011100010000110011011111000110010011100000101001011000011110001100111112112222211121222111121121222111221121222211221121212211222112221112121111111111111111111111", "positions_angstrom": [[9.02, 7.674, 5.937], [10.275, 6.429, 13.43], [3.405, 5.218, 9.951], [6.569, 7.898, 8.546], [5.704, 0.952, 7.588], [4.243, -0.035, 14.538], [7.954, 9.753, 12.293], [2.553, 1.825, 9.484], [7.184, 9.766, 5.999], [5.627, 4.313, 5.37], [6.888, 3.154, 7.255], [1.475, 3.7, 11.218], [9.786, 10.264, 5.896], [10.114, 6.482, 6.275], [3.222, 9.884, 6.217], [6.782, 3.162, 5.627], [1.022, 1.65, 16.034], [3.925, 7.921, 14.366], [4.653, 4.762, 6.636], [9.652, 3.538, 5.911], [5.821, 6.195, 10.321], [0.074, 9.585, 11.809], [3.261, 10.345, 7.769], [5.748, 2.622, 9.648], [4.347, 6.173, 10.919], [2.364, 6.511, 9.733], [1.948, 9.847, 10.038], [1.584, 10.107, 11.616], [9.175, 4.836, 8.533], [6.327, 1.685, 5.136], [5.993, 0.391, 6.064], [6.754, 9.894, 10.052], [9.169, 8.786, 11.814], [0.166, 2.249, 5.77], [3.303, 5.57, 6.212], [3.362, 7.46, 10.67], [5.41, 5.811, 7.602], [2.508, 6.942, 6.629], [6.057, 1.124, 11.837], [5.452, 2.469, 11.221], [7.708, 8.844, 9.238], [2.224, 7.022, 8.221], [3.272, 8.268, 6.136], [9.987, 6.098, 7.867], [8.67, 9.215, 6.427], [1.891, 0.118, 5.595], [6.739, 4.957, 14.567], [4.352, 3.371, 7.473], [7.674, 0.27, 14.668], [10.084, 5.055, 5.464], [0.534, 0.724, 6.299], [9.76, 4.303, 9.929], [1.067, 7.062, 5.917], [1.626, 1.217, 11.855], [6.254, 3.666, 11.982], [8.748, 9.251, 8.049], [8.274, 3.358, 5.055], [9.363, 3.619, 7.494], [5.638, 2.512, 8.061], [3.879, 2.64, 11.562], [6.498, 10.083, 11.66], [2.676, 9.491, 12.615], [0.306, 4.809, 11.046], [4.597, 10.316, 5.496], [0.81, 0.624, 7.928], [6.348, 6.304, 8.802], [2.366, 2.379, 11.01], [4.048, 9.226, 13.451], [2.168, 0.381, 8.818], [7.698, 5.417, 8.797], [5.323, 9.216, 12.388], [0.962, 6.177, 10.421], [5.44, 4.336, 16.183], [6.82, 2.591, 16.209], [7.237, 8.618, 16.448], [2.027, 0.462, 23.435], [0.573, 0.054, 17.051], [9.395, 5.941, 17.979], [3.776, 6.86, 23.867], [3.776, 9.667, 23.808], [7.275, 9.669, 23.815], [7.278, 1.611, 23.866], [3.777, 4.418, 23.813], [7.258, 3.23, 20.144], [5.442, 0.956, 17.962], [5.467, 3.494, 18.264], [9.017, 4.465, 21.859], [1.692, 4.48, 15.561], [9.026, 7.186, 22.052], [9.026, 0.464, 23.438], [5.525, 9.713, 21.854], [0.281, 0.318, 19.044], [7.584, 0.6, 19.463], [3.682, 7.222, 17.932], [0.234, 3.277, 20.231], [2.027, 5.712, 23.44], [1.712, 8.605, 17.92], [6.873, 5.393, 17.059], [9.016, 9.713, 21.854], [7.327, 8.575, 20.11], [7.274, 4.42, 23.821], [5.526, 4.464, 21.858], [5.528, 0.463, 23.439], [10.057, 5.123, 12.428], [7.288, 2.177, 18.277], [3.615, 8.513, 20.059], [3.776, 1.608, 23.865], [0.277, 3.049, 22.34], [1.776, 4.474, 19.792], [2.142, 9.853, 19.676], [2.024, 4.46, 21.857], [3.796, 2.421, 16.45], [3.778, 8.298, 22.337], [2.027, 1.934, 22.048], [5.527, 7.185, 22.054], [2.024, 9.709, 21.852], [4.314, 0.112, 16.463], [9.092, 4.557, 19.648], [0.274, 9.668, 23.805], [0.278, 6.86, 23.865], [9.206, 2.966, 14.789], [4.67, 8.953, 17.52], [0.277, 8.297, 22.336], [0.383, 8.545, 20.266], [7.277, 3.054, 22.342], [9.049, 9.805, 19.768], [7.278, 6.862, 23.868], [3.777, 3.049, 22.339], [0.204, 5.801, 20.141], [0.326, 7.205, 18.676], [0.278, 1.609, 23.864], [9.025, 5.714, 23.443], [5.529, 1.936, 22.054], [7.492, 5.767, 19.919], [5.781, 4.794, 19.83], [5.528, 5.713, 23.443], [9.027, 1.937, 22.051], [0.276, 4.418, 23.811], [3.632, 0.749, 20.002], [3.812, 2.207, 18.624], [3.741, 3.626, 20.173], [2.027, 7.183, 22.05], [8.745, 0.79, 16.919], [7.276, 8.303, 22.34], [8.709, 8.207, 10.354], [2.672, 0.376, 17.663], [4.383, 4.085, 14.395], [8.839, 3.368, 18.019], [9.284, 7.579, 12.839], [4.102, 5.892, 16.516], [5.523, 9.849, 19.605], [7.433, 7.198, 18.12], [8.19, 1.779, 15.371], [8.759, 4.764, 15.957], [8.421, 9.657, 15.852], [5.633, 4.609, 13.272], [9.315, 8.587, 18.232], [5.119, 6.485, 19.032], [2.128, 6.085, 18.588], [2.079, 3.225, 18.155], [2.059, 3.02, 16.299], [4.522, 5.809, 12.497], [9.765, 6.203, 14.928], [2.961, 5.989, 14.382], [1.333, 6.761, 13.367], [10.14, 9.44, 15.678]]}, "run_times": ["melt and quench of 2 cells with the learned potential PET-MAD, 64 runs (166 atoms): 2,985 to 5,822 s each on 4 vCPUs (AMD EPYC, Intel Xeon).", "r²SCAN relaxation, 128 runs (166 atoms): 103 to 894 s each on 16 vCPUs (AMD EPYC, Intel Xeon).", "HSE06 single point, 4 runs (166 atoms): 470 to 863 s each on 16 vCPUs (AMD EPYC, Intel Xeon)."]}